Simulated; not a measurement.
{"formula": "C7H10Cl3NO4", "space_group": "P3_1", "property": "relaxed structure and formation energy", "method": {"name": "r²SCAN+rVV10", "program": "dft", "known_error": "On molecular and organic crystals with hydrogen in our tests, none with a Hubbard U, it put 14 formation energies 0.1 eV per atom below their measured enthalpies, and made volumes 5% too small, on average. Its competing phases and elements may have used any of our builds. Put on one zero, their energies agreed within 0.13 meV per atom in nine of ten, but about one magnetic run in fifty ended in another state."}, "notes": ["The hull is built from a list of measured and predicted phases of these elements, in the same method. Most of those were relaxed by a learned potential and then loosely by DFT, which in a few left the potential's cell as it was.", "The formation energy leaves out zero-point energy, which matters with so much hydrogen, and in our tests those of compounds rich in N–H bonds lay 0.06 to 0.19 eV per atom below their measured enthalpies.", "The cohesive energy is relative to free atoms, and not to free molecules.", "An organic compound can lie far above the hull and still keep, since its bonds change only over high barriers.", "The groups are judged by their atoms' distances, and leave out bonds to metals.", "A label such as C1 counts that element's sites, in the structure's order.", "The formation energy is relative to graphite, H₂ molecules, O₂ molecules, N₂ molecules and Cl₂ molecules.", "Our list of phases has no other structure of this formula, so none was compared.", "In a crystal of molecules, the gap in r²SCAN+rVV10 was typically 35 to 45% narrower than by G₀W₀ in our tests."], "structure": {"cell": {"a": 9.617, "c": 9.944}, "sites": [["C", "3a", 0.0194, 0.2444, 0], ["C", "3a", 0.0454, 0.305, 0.514], ["C", "3a", 0.0579, 0.5083, 0.9503], ["C", "3a", 0.1359, 0.4237, 0.0222], ["C", "3a", 0.3655, 0.1387, 0.2169], ["C", "3a", 0.3783, 0.1447, 0.6696], ["C", "3a", 0.4332, 0.1953, 0.8131], ["H", "3a", 0.0379, 0.2052, 0.9022], ["H", "3a", 0.029, 0.169, 0.0767], ["H", "3a", 0.062, 0.6066, 1.0074], ["H", "3a", 0.1073, 0.5517, 0.8508], ["H", "3a", 0.1479, 0.4514, 0.1295], ["H", "3a", 0.206, 0.7448, 0.649], ["H", "3a", 0.3526, 0.2306, 0.9792], ["H", "3a", 0.3678, 0.2386, 0.6175], ["H", "3a", 0.4979, 0.1416, 0.4983], ["H", "3a", 0.6136, 0.1903, 0.6349], ["O", "3a", 0.3313, 0.2235, 0.8788], ["O", "3a", 0.3671, 0.2357, 0.1332], ["O", "3a", 0.4406, 0.1691, 0.3244], ["O", "3a", 0.553, 0.2014, 0.8599], ["N", "3a", 0.4981, 0.1165, 0.5987], ["Cl", "3a", 0.0852, 0.1779, 0.4105], ["Cl", "3a", 0.1002, 0.4867, 0.4254], ["Cl", "3a", 0.1632, 0.3495, 0.6622]], "relaxed_in": "r²SCAN+rVV10", "before_relaxation": {"source": "a measured one from the Crystallography Open Database", "space_group": "P3_1", "cell": {"a": 9.754, "c": 10.089}, "sites": [["C", "3a", 0.0201, 0.2508, 0], ["C", "3a", 0.0458, 0.3058, 0.5167], ["C", "3a", 0.0545, 0.5087, 0.947], ["C", "3a", 0.1339, 0.4285, 0.0188], ["C", "3a", 0.3649, 0.1351, 0.2202], ["C", "3a", 0.3804, 0.1426, 0.6716], ["C", "3a", 0.4353, 0.192, 0.8139], ["H", "3a", 0.0247, 0.2113, 0.9165], ["H", "3a", 0.0307, 0.1893, 0.0695], ["H", "3a", 0.0607, 0.5973, 0.9955], ["H", "3a", 0.0997, 0.5463, 0.8515], ["H", "3a", 0.1497, 0.4603, 0.1105], ["H", "3a", 0.2297, 0.7683, 0.6492], ["H", "3a", 0.3527, 0.2223, 0.9672], ["H", "3a", 0.3687, 0.2213, 0.6332], ["H", "3a", 0.4997, 0.1413, 0.5172], ["H", "3a", 0.5867, 0.1753, 0.6262], ["O", "3a", 0.3334, 0.2165, 0.8805], ["O", "3a", 0.3728, 0.2305, 0.1338], ["O", "3a", 0.4317, 0.1651, 0.3296], ["O", "3a", 0.5556, 0.2019, 0.8578], ["N", "3a", 0.5006, 0.118, 0.6003], ["Cl", "3a", 0.0832, 0.1777, 0.4186], ["Cl", "3a", 0.0992, 0.4806, 0.4246], ["Cl", "3a", 0.1657, 0.3556, 0.66]]}}, "values": {"formation_energy_eV_per_atom": -0.496, "energy_above_hull_meV_per_atom": 226, "cohesive_energy_eV_per_atom": 4.39, "band_gap_eV": 4.4, "gap_is_direct": true, "least_direct_gap_eV": 4.4, "density_g_per_cm3": 1.74, "volume_Å3_per_atom": 10.62, "magnetic_order": "none", "covalent_groups_of_non_metals_per_formula_unit": {"C5H10NO2": 1, "C2Cl3O2": 1}, "dimensions_of_bonding": 0, "is_polar": true, "nearest_neighbours_Å": {"H–O": 1.01, "H–N": 1.03, "C–H": 1.09, "C–O": 1.22, "C–C": 1.52, "C–Cl": 1.78}, "neighbours": {"C1 and C4": "2 H at 1.09 Å (108° apart) and 2 C at 1.53 Å (C–C–C 103 to 105°)", "C2": "1 C at 1.58 Å and 3 Cl at 1.78 Å", "C3": "2 H at 1.09 Å (109° apart), 1 N at 1.51 Å and 1 C at 1.53 Å (N–C–C 106°)", "C5 and C7": "2 O at 1.22 to 1.31 Å (126 to 128° apart) and 1 C at 1.52 to 1.58 Å", "C6": "1 H at 1.09 Å, 1 N at 1.49 Å and 2 C at 1.52 and 1.53 Å", "H1, H2, H3, H4, H5, H6 and H8": "1 C at 1.09 Å", "H7": "1 O at 1.01 Å, facing 1 O at 1.54 Å (O–H···O 174°)", "H9 and H10": "1 N at 1.03 to 1.04 Å, facing 1 O at 1.84 to 1.87 Å (N–H···O 159 to 165°)", "O1": "1 H at 1.01 Å and 1 C at 1.31 Å", "O2, O3 and O4": "1 C at 1.22 to 1.24 Å", "N": "2 H at 1.03 and 1.04 Å (108° apart) and 2 C at 1.49 and 1.51 Å (C–N–C 108°)", "Cl1, Cl2 and Cl3": "1 C at 1.78 Å"}, "lowest_mixture_of_other_formulas": [{"formula": "(H3O)Cl", "space_group": "R3m", "share_of_atoms": 0.4, "formation_energy_eV_per_atom": -0.969, "structure_is_from": "the Materials Project"}, {"formula": "NH4Cl", "space_group": "P-43m", "share_of_atoms": 0.24, "formation_energy_eV_per_atom": -0.706, "structure_is_from": "the Materials Project"}, {"formula": "C", "share_of_atoms": 0.24}, {"formula": "CO2", "space_group": "Pa-3", "share_of_atoms": 0.12, "formation_energy_eV_per_atom": -1.384, "structure_is_from": "the Materials Project"}], "energy_above_that_mixture_meV_per_atom": 226}, "measured": ["Measured at 105 K: a = 9.754 Å and c = 10.089 Å (Acta Crystallographica E, 2003; COD 2201882). The relaxed volume is 4.2% smaller. In the measured cell, the relaxed fractional coordinates put every atom but H within 0.10 Å of its measured place, and every H within 0.25 Å. A measured place of H is often rough, above all where it was found with X-rays, which hardly see H and put it too near the atom that it is bonded to."], "notes_on_the_results": {"notes": ["DFT reaches this structure both by itself and after a learned potential has taken the relaxation's first steps. No distortion of lower symmetry was looked for, except any that an order of spins or orbitals brings, so the crystal may be unstable against one.", "The strongest bonds, judged by their lengths, form separate C₅H₁₀O₂N and C₂O₂Cl₃ groups, and the shortest contact between those is H–O at 1.54 Å. Between atoms other than H it is O–O at 2.55 Å.", "No moments survive from a start with parallel spins.", "The band gap is direct, at a point near k = (0.33, 0.33, 0.34). Here k is in the reciprocal axes of the conventional cell."]}, "run_times": {"relaxation_and_ground_state": ["The learned potential PET-MAD, first guess at the structure, which DFT may not use (75 atoms): 39 s on 4 vCPUs (AMD EPYC).", "r²SCAN+rVV10 single point, 2 runs (75 atoms, spin-polarised): 30 s (12 k-points) and 37 s (18 k-points) on 16 vCPUs (Intel Xeon).", "r²SCAN+rVV10 relaxation, 4 runs (75 atoms): from 14 s (9 k-points, 3 steps) to 44 s (4×4×4 k-mesh, 2 steps) on 16 vCPUs, summing to 2.1 min.", "r²SCAN+rVV10 single point with band energies, 2 runs (75 atoms, 18 k-points): 13 s (bands at 9 k-points) and 57 s (bands at 38 k-points) on 16 vCPUs.", "Together these used 72 vCPU-minutes."]}}